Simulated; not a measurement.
{"formula": "TiNbCrMn", "space_group": "F-43m", "property": "magnetic ground state among collinear orders", "method": {"name": "r²SCAN", "program": "dft", "known_error": "On metals of V to Ni other than oxides and halides in our tests, it told rightly whether a magnet has a net moment or is an antiferromagnet in 82 of 96, made strong magnets' net moments 14% too large on average, and gave moments to 13 of 22 that have no magnetic order. Its competing phases and elements may have used any of our builds. Put on one zero, their energies agreed within 0.13 meV per atom in nine of ten, but about one magnetic run in fifty ended in another state."}, "notes": ["The moments are spins alone, and a site's is that within a sphere whose radius is about 0.4 of its atom's shortest bond.", "Moments that are too large can reverse the polarisation's sign, as they do in iron.", "r²SCAN puts the magnetic metals Cr, Fe and Co too low in energy beside many of their compounds, so one that has been made can seem unstable, most of all where that element is among its competing phases.", "In our tests r²SCAN made most magnetic metals' net moments too large, a few by over half. A weak moment can be several times too large, and even a large one may not be real."], "caution": "Some of these results are doubtful; see the notes after them.", "values": {"magnetic_order": "ferrimagnetic", "kind_of_order_is_decided_in_this_method": true, "net_moment_μB_per_formula_unit": 1.67, "magnetisation_T": 0.34, "site_moments_μB": {"Ti": -0.51, "Nb": -0.48, "Cr": 1.73, "Mn": 1.18}, "spin_polarisation_at_fermi_level_percent": -72, "list_of_orders": [{"order": "parallel spins on Cr and Mn with Ti opposed", "energy_meV_per_magnetic_atom": 0}, {"order": "spins opposed in 1/6 of the Cr–Mn pairs at 3.06 Å and 1/3 of the Cr–Cr pairs at 4.33 Å", "energy_meV_per_magnetic_atom": 41}, {"order": "spins opposed in 2/3 of the Cr–Cr pairs at 4.33 Å (0.1 μB on Mn)", "energy_meV_per_magnetic_atom": 74}]}, "structure": {"cell": {"a": 6.118}, "sites": [["Ti", "4a", 0, 0, 0], ["Nb", "4b", 0.5, 0.5, 0.5], ["Cr", "4c", 0.25, 0.25, 0.25], ["Mn", "4d", 0.75, 0.75, 0.75]], "relaxed_in": "r²SCAN", "starting_structure": "a calculated one from the Alexandria database"}, "ground_state": {"method": "r²SCAN", "program": "dft", "energy_above_hull_meV_per_atom": 100}, "notes_on_the_results": {"notes": ["By their coarse meshes of k-points, the list's energies can be several meV off.", "The polarisation is averaged over about 0.1 eV, and is negative since it favours the minority spin.", "This is the lowest state found from 16 collinear starts. The list's distances and energies, per Cr or Mn atom, are from rougher runs with fewer k-points, on the structure relaxed from parallel spins. With the two compared states relaxed and with the full k-points, the best other state of short period whose large spins aren't parallel (spins opposed in 1/3 of the Cr–Mn pairs at 3.06 Å and 2/3 of Cr–Cr at 4.33 Å) lies 69 meV per Cr or Mn atom higher. An order that turns over less often, as with two layers up and two down, or unevenly, as with one spin in four, lies closer to parallel spins, at +34 meV per Cr or Mn atom with the full k-points, but isn't counted as the best other state. The list leaves out further states, from +84 up."]}}